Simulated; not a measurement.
{"formula": "TlFeCl5", "space_group": "P-1", "property": "magnetic ordering temperature, exchange couplings and magnons", "method": {"name": "r²SCAN+U+rVV10 (U = 2.5 eV on Fe) fit to collinear orders' energies, with a classical Monte Carlo", "program": "The DFT code and UppASD 6.0.2", "known_error": "On oxides and fluorides with a U it was mostly too low, and came within a quarter of the measured ordering temperature for 7 of 9 in our first test but only 1 of 11 in a second, where it gave 0.1 to 2 times the measured one, and it was far too high for a ferromagnetic iodide."}, "notes": ["The couplings are from the energies of collinear orders, with the relaxed crystal held. 23 runs were made, in cells of up to 28 atoms. The k-meshes have 12 to 36 points.", "The Curie–Weiss temperature is much rougher than an ordering temperature, and can have the wrong sign where couplings compete.", "With the same couplings, quantum spins S would have mean-field and Curie–Weiss temperatures (S + 1)/S times as large as these classical ones.", "With a U the couplings and magnons may still be too strong. Classical spins order too low, which can hide that in the temperature.", "The values leave out spin–orbit coupling.", "The remaining notes are on the crystal's structure and ground state.", "In our tests on five chlorides and bromides, the gap in r²SCAN with a U was up to 1.5 eV too narrow.", "r²SCAN+U+rVV10 can choose the wrong magnetic order, or give one to a crystal that really has none."], "caution": "Some of these results are doubtful; see the notes after them.", "structure": {"cell": {"a": 6.854, "b": 7.319, "c": 9.01, "alpha": 97.57, "beta": 104.03, "gamma": 106.06}, "sites": [["Tl", "1a", 0, 0, 0], ["Tl", "1g", 0, 0.5, 0.5], ["Fe", "2i", 0.5026, 0.1812, 0.7704], ["Cl", "2i", 0.0925, 0.2049, 0.2492], ["Cl", "2i", 0.1397, 0.7233, 0.1546], ["Cl", "2i", 0.382, 0.8856, 0.6303], ["Cl", "2i", 0.4063, 0.2111, 0.9908], ["Cl", "2i", 0.4074, 0.3898, 0.6419]], "relaxed_in": "r²SCAN+U+rVV10 (U = 2.5 eV on Fe)", "starting_structure": "a calculated one from the Alexandria database"}, "values": {"neel_temperature_K": null}, "ground_state": {"method": "r²SCAN+U+rVV10", "program": "dft", "energy_above_hull_meV_per_atom": 59, "magnetic_order": "antiferromagnetic"}, "notes_on_the_results": {"notes": ["The fit is too poor for any of the figures below to be given as a value. Such a misfit comes from couplings of more than two spins, from orbitals that are filled differently in different orders, or from longer couplings than could be fitted.", "They are fitted to E = −Σ J e·e over pairs of unit vectors, so a positive J favours parallel spins. There are 7 couplings, out to 7.2 Å, which take in those of longer bonds. Of the couplings, 5 are too small to tell from none, and taken as none. The fit misses the energies by 1.7 meV per spin, where those energies span 6.1 meV per spin. The spins are Fe 5.0 μB, by the orders' net moments.", "The chief couplings in meV, each with the first atom's number of such neighbours and how their spins lie: Fe–Fe −1.18 (2 at 6.85 Å, parallel), −1.68 (1 at 7.18 Å, opposed).", "All of one atom's couplings add up to: Fe −0.68 meV. In such a sum each counts as positive where it favours this order. In the model, parallel spins lie 1.7 meV per spin above this order, with the structure held.", "Cooled in UppASD, the model ends in a spiral or canted state, 2.4 meV per spin below this order. In that state the Fe–Fe pairs at 6.85 Å that are parallel in this order have a mean cosine of −1.00. The gain is under twice what the fit misses its own energies by, so it doesn't show which state is really lower.", "In a classical Monte Carlo (UppASD) it is disordered even at a twenty-fifth of the 16 K of mean field, so no ordering temperature or magnons are given. Its couplings of over a twentieth of the strongest join the spins only into chains. The Curie–Weiss temperature is −16 K for these classical spins.", "The remaining notes are on the crystal's structure and ground state.", "The crystal's relaxation moved far from the starting structure."]}, "run_times": {"this_property": ["r²SCAN+U+rVV10 single point, 23 runs (spin-polarised): from 6 s (14 atoms, 36 k-points) to 33 s (28 atoms, 18 k-points) on 16 vCPUs, summing to 8.9 min.", "UppASD, classical Heisenberg Monte Carlo temperature scan with the model's ground state (4 spins and 6 couplings per cell, supercells of some thousands of spins): 43 s on 16 vCPUs (AMD EPYC).", "Together these used 2.6 vCPU-hours."]}}